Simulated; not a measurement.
{"formula": "SbAs2P", "space_group": "R3m", "property": "Mössbauer parameters", "of": {"nucleus": "121Sb"}, "method": {"name": "r²SCAN+rVV10", "program": "dft", "known_error": "In our tests its isomer shifts missed 16 measured ones by 0.5 mm/s on average, and its quadrupole couplings missed 83 measured ones of various elements, three of them Sb's, by 10% in the median."}, "notes": ["The parameters are for atoms at rest. Velocities are for the γ ray of 37.13 keV. The coupling is eQVzz, for the ground level's tabulated quadrupole moment Q of −543 mb (Stone, IAEA, INDC(NDS)-0833, 2021).", "The isomer shift is against InSb, from the density at the nucleus by a straight line that is fitted to the measured shifts of 16 sites. In our tests that line put InSb itself at +0.47 mm/s, and not at zero. How well it ranks similar crystals hasn't been tested.", "Spin–orbit coupling is left out, which can move the gradients at and beside Sb. In our tests it moved some heavy elements' by next to nothing, and Bi's in Bi₂Se₃ by over half."], "values": {"sites": {"Sb": {"isomer_shift_mm_per_s": -2.92, "quadrupole_coupling_mm_per_s": 5.12, "Vzz_1e21_V_per_m2": -11.7, "asymmetry": 0, "Vzz_axis": "along c"}}}, "structure": {"cell": {"a": 3.848, "c": 21.116}, "sites": [["Sb", "3a", 0, 0, 0], ["As", "3a", 0, 0, 0.2198], ["As", "3a", 0, 0, 0.4941], ["P", "3a", 0, 0, 0.7306]], "relaxed_in": "r²SCAN+rVV10", "starting_structure": "a calculated one from the Alexandria database"}, "ground_state": {"method": "r²SCAN+rVV10", "program": "dft", "energy_above_hull_meV_per_atom": 63, "magnetic_order": "none"}, "notes_on_the_results": {"notes": ["By Löwdin's projections, Sb's valence shell holds 1.75 s and 2.89 p electrons, of which the p orbital along the axis of Vzz holds 1.06 electrons, and the two across it 0.91 each on average. These counts move charge from anions to cations, so they compare only between sites with like neighbours, and to about 0.03 electron. In our tests an imbalance of under 0.2 electron followed the gradient poorly. In a few test crystals an s electron was worth about −19 mm/s of shift, and a p electron +1."]}, "run_times": {"this_property": ["r²SCAN+rVV10 single point with electric field gradients, 2 runs (4 atoms): 13 s (4,624 k-points) and 23 s (13,500 k-points) on 16 vCPUs (AMD EPYC).", "r²SCAN+rVV10 single point (4 atoms, 2,916 k-points): 39 s on 4 vCPUs (AMD EPYC).", "Together these used 12 vCPU-minutes."]}}